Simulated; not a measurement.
{"formula": "PuTeO5", "space_group": "Pbcm", "property": "magnetic ground state among collinear orders", "method": {"name": "r²SCAN+rVV10", "program": "dft", "known_error": "On compounds of Ce, Yb and the actinides in our tests, it told rightly whether a magnet has a net moment or is an antiferromagnet in 29 of 41, and gave moments to 30 of 43 that have no magnetic order."}, "notes": ["The moments are spins alone, and a site's is that within a sphere whose radius is about 0.4 of its atom's shortest bond.", "A label such as O1 counts that element's sites, in the structure's order.", "The values with spin–orbit coupling rest on a further run, with no atom moved and the spins started along c. All the others leave it out. A small change in an actinide's spin doesn't show that the coupling matters little.", "A partly filled 5f shell has several states in r²SCAN, and a calculation can end in one that is up to 0.1 eV per atom above the lowest, with another gap and another ranking of the magnetic orders.", "The moments on plutonium are the spins alone, without the orbital moment, which opposes the spin and is usually as large or larger. The real moments on plutonium, and their order, may be quite different, or they may vanish.", "The fillings of the 5f orbitals in these states weren't compared, so some of the difference between them may not be a coupling of the spins.", "r²SCAN puts the filled 5f levels of plutonium too high and the empty ones too low, so the real gap may be much wider than r²SCAN's, as it was by 1.5 to 2 eV in our tests of three dioxides."], "caution": "Some of these results are doubtful; see the notes after them.", "values": {"magnetic_order": "ferromagnetic", "kind_of_order_is_decided_in_this_method": true, "net_moment_μB_per_formula_unit": 2.0, "magnetisation_T": 0.22, "site_moments_μB": {"Pu": 1.64, "O1": -0.11, "O3": -0.1}, "with_spin_orbit": {"sizes_of_spin_moments_μB": {"Pu": 1.5}, "net_spin_moment_μB_per_formula_unit": 1.85}, "without_it_on_the_same_k_points": {"sizes_of_spin_moments_μB": {"Pu": 1.64}, "net_spin_moment_μB_per_formula_unit": 2.0}, "list_of_orders": [{"order": "spins opposed in none of the Pu–Pu pairs at 3.92 Å, all at 5.05 Å and none at 5.29 Å", "energy_meV_per_magnetic_atom": -0.2}, {"order": "spins opposed in none of the Pu–Pu pairs at 3.92 Å, all at 5.05 Å and all at 5.29 Å", "energy_meV_per_magnetic_atom": -0.2}, {"order": "parallel spins", "energy_meV_per_magnetic_atom": 0}, {"order": "spins opposed in none of the Pu–Pu pairs at 3.92 Å, none at 5.05 Å and all at 5.29 Å", "energy_meV_per_magnetic_atom": 0.1}, {"order": "spins opposed in all of the Pu–Pu pairs at 3.92 Å, all at 5.05 Å and all at 5.29 Å", "energy_meV_per_magnetic_atom": 2.6}]}, "structure": {"cell": {"a": 5.292, "b": 10.077, "c": 7.802}, "sites": [["Pu", "4d", 0.0306, 0.0107, 0.25], ["Te", "4c", 0.3708, 0.25, 0], ["O", "4d", 0.2383, 0.6117, 0.25], ["O", "4d", 0.2662, 0.2173, 0.25], ["O", "4d", 0.3054, 0.9112, 0.25], ["O", "8e", 0.1555, 0.1001, 0.5197]], "relaxed_in": "r²SCAN+rVV10", "starting_structure": "a guess, made by putting other elements into another crystal's structure, and relaxing or resizing it with learned potentials"}, "ground_state": {"method": "r²SCAN+rVV10", "program": "dft", "energy_above_hull_meV_per_atom": 42}, "notes_on_the_results": {"notes": ["By their coarse meshes of k-points, the list's energies can be several meV off.", "This is the lowest state found from 15 collinear starts. The list's distances and energies, per Pu, are from rougher runs with fewer k-points, on the structure relaxed from parallel spins. With the two compared states relaxed and with the full k-points, the best other state lies 26 meV per Pu higher. The list leaves out further states, from +1.2 up."]}}